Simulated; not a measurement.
{"formula": "Rb5Br4Cl", "space_group": "I4/mmm", "property": "Bader charges", "method": {"name": "r²SCAN+rVV10, with Bader's analysis of the density", "program": "our DFT code", "known_error": "In our tests on over 100 crystals, our DFT code's and VASP's mean charges of an element differed by 0.01 e in the median, and by about 0.3 e at most, in perchlorates, where our DFT code's match a calculation with all the electrons."}, "notes": ["A Bader charge is not an oxidation state: in a salt it's usually smaller, and in an alloy it also counts how the atoms share the space.", "Our own script averages the atoms' charges, and gives any maximum of the density on a bond between two like atoms of a non-metal or metalloid to those atoms.", "The remaining notes are on the crystal's structure and ground state.", "The gap of a halide in r²SCAN+rVV10 is typically 25 to 35% too narrow, by our tests."], "values": {"mean_charges_e": {"Rb": 0.84, "Br": -0.83, "Cl": -0.86}, "mean_basin_volumes_Å3": {"Rb": 29.6, "Br": 48.3, "Cl": 42.7}}, "structure": {"cell": {"a": 4.805, "c": 33.927}, "sites": [["Rb", "2a", 0, 0, 0], ["Rb", "4e", 0, 0, 0.2], ["Rb", "4e", 0, 0, 0.4027], ["Br", "4e", 0, 0, 0.0994], ["Br", "4e", 0, 0, 0.3011], ["Cl", "2b", 0, 0, 0.5]], "relaxed_in": "r²SCAN+rVV10", "starting_structure": "a calculated one from the Alexandria database"}, "ground_state": {"method": "r²SCAN+rVV10", "program": "our DFT code", "energy_above_hull_meV_per_atom": 8, "magnetic_order": "none"}, "notes_on_the_results": {"notes": ["The basins leave out 2% of the cell, where the density is under 0.001 electrons per bohr³."]}, "run_times": {"this_property": ["Our DFT code, r²SCAN+rVV10 single point with Bader charges (10 atoms, 128 k-points): 26 s on 4 vCPUs (Intel Xeon)."]}}